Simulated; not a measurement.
{"formula": "Ti2Ni9As", "space_group": "P4/mmm", "property": "relaxed structure and formation energy", "method": {"name": "r²SCAN", "program": "dft", "known_error": "On alloys and other crystals with few anions or none in our tests, it missed measured formation enthalpies by 0.05 eV per atom and volumes by 1.5% on average. Its competing phases and elements may have used any of our builds. Put on one zero, their energies agreed within 0.13 meV per atom in nine of ten, but about one magnetic run in fifty ended in another state."}, "notes": ["A learned potential took the relaxation's first steps, and DFT finished it. No distortion of lower symmetry was looked for, except any that an order of spins or orbitals brings, so the crystal may be unstable against one.", "The hull is built from a list of measured and predicted phases of these elements, in the same method. Most of those were relaxed by a learned potential and then loosely by DFT, which in a few left the potential's cell as it was.", "In our tests the cohesive energies of 22 transition metals missed by 0.4 eV per atom on average, and a compound carries its elements' errors in proportion.", "The states at the Fermi level are averaged over about 0.1 eV.", "A label such as Ni1 counts that element's sites, in the structure's order.", "The formation energy is relative to ω-Ti (lower in r²SCAN than its usual form), ferromagnetic fcc Ni and black As (not its usual form).", "Our list of phases has no other structure of this formula, so none was compared."], "values": {"formation_energy_eV_per_atom": -0.347, "energy_above_hull_meV_per_atom": 26, "cohesive_energy_eV_per_atom": 4.86, "band_gap_eV": 0.0, "states_at_fermi_level_per_eV_per_atom": 0.35, "unenhanced_sommerfeld_coefficient_mJ_per_K2_per_mol_of_atoms": 0.84, "density_g_per_cm3": 8.54, "volume_Å3_per_atom": 11.32, "magnetic_order": "none", "dimensions_of_bonding": 3, "is_polar": false, "nearest_neighbours_Å": {"Ni–Ni": 2.51, "Ni–As": 2.52, "Ti–Ni": 2.52}, "neighbours": {"Ti": "12 Ni (8 at 2.52 and 4 at 2.53 Å) [cuboctahedron]", "Ni1": "8 Ni at 2.52 Å and 4 As at 2.52 Å", "Ni2": "4 Ti at 2.52 Å and 8 Ni (4 at 2.52 and 4 at 2.53 Å) [cuboctahedron]", "Ni3": "8 Ni (4 at 2.51 and 4 at 2.53 Å) and 4 Ti at 2.52 Å [cuboctahedron]", "Ni4": "8 Ni (2 at 2.51 and 6 at 2.52 Å), 2 As at 2.52 Å and 2 Ti at 2.53 Å", "As": "12 Ni at 2.52 Å [AsNi₁₂ cuboctahedron]"}, "shortest_distances_of_other_pairs_Å": {"Ti–Ti": 3.56}, "lowest_mixture_of_other_formulas": [{"formula": "TiNi3", "space_group": "P6_3/mmc", "share_of_atoms": 0.667, "formation_energy_eV_per_atom": -0.465, "structure_is_from": "the Materials Project"}, {"formula": "Ni12As5", "space_group": "I4/m", "share_of_atoms": 0.283, "formation_energy_eV_per_atom": -0.224, "structure_is_by_analogy": true}, {"formula": "Ni", "share_of_atoms": 0.05}], "energy_above_that_mixture_meV_per_atom": 26}, "structure": {"cell": {"a": 3.562, "c": 10.706}, "sites": [["Ti", "2g", 0, 0, 0.3339], ["Ni", "1c", 0.5, 0.5, 0], ["Ni", "2e", 0, 0.5, 0.5], ["Ni", "2h", 0.5, 0.5, 0.3321], ["Ni", "4i", 0, 0.5, 0.1663], ["As", "1a", 0, 0, 0]], "relaxed_in": "r²SCAN", "before_relaxation": {"source": "a calculated one from the Alexandria database", "space_group": "P4/mmm", "cell": {"a": 3.599, "c": 10.829}, "sites": [["Ti", "2g", 0, 0, 0.3341], ["Ni", "1c", 0.5, 0.5, 0], ["Ni", "2e", 0, 0.5, 0.5], ["Ni", "2h", 0.5, 0.5, 0.3321], ["Ni", "4i", 0, 0.5, 0.1668], ["As", "1a", 0, 0, 0]]}}, "notes_on_the_results": {"notes": ["Through its 4 As, Ni1 shares edges with 12 Ni, and corners with 20 Ni (Ni–As–Ni 120 to 180°). Through its 2 As, Ni4 shares edges with 3 Ni, and corners with 16 Ni (Ni–As–Ni 60 to 180°). That count leaves out Ti.", "The relaxed crystal is itself among the listed phases, one from Alexandria.", "No lower state came from starting with parallel or opposed spins."]}, "run_times": {"relaxation_and_ground_state": ["The learned potential PET-OMat, first guess at the structure, which DFT may not use (12 atoms): 9 s on 4 vCPUs (AMD EPYC).", "r²SCAN single point, 9 runs (12 atoms): from 12 s (256 k-points, light settings) to 30 s (256 k-points, spin-polarised, light settings) on 4 vCPUs (AMD EPYC), summing to 3.3 min.", "r²SCAN single point, 2 runs (24 atoms, 128 k-points, spin-polarised, light settings): 15 to 24 s each on 16 vCPUs (AMD EPYC).", "r²SCAN relaxation (12 atoms, 288 k-points, 6 steps): 12 s on 16 vCPUs (AMD EPYC).", "r²SCAN single point with band energies (12 atoms, 324 k-points, bands at 170 k-points): 11 s on 16 vCPUs (AMD EPYC).", "Together these used 30 vCPU-minutes."]}}